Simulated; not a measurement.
{"formula": "BaTa2O6", "space_group": "Pmma", "property": "electronic permittivity and Born charges", "method": {"name": "HSE06 perturbation theory, with the ions held, on the structure from r²SCAN", "program": "dft", "known_error": "In our tests of HSE06 on 19 crystals without moments, the electronic permittivity was typically 2% from the measured one, and at worst 35% too low."}, "notes": ["Those differ slightly, which adds to the error of any difference between the runs, and can by itself fail a check.", "The indices and the reflectance, at normal incidence, hold well below the gap and above the vibrations, and the polarisability is by Clausius and Mossotti's relation. A single permittivity is a mean over directions, and the single index and the reflectance follow from the mean electronic permittivity. The principal indices are listed lowest first, and the birefringence is their spread.", "Tensors have x along a and y in the plane of a and b, and a Born tensor is that of the atom at its site's listed position, with a row for each direction of the field. An element's sites are numbered in the structure's order.", "The values leave out spin–orbit coupling.", "The remaining notes are on the crystal's structure and ground state.", "In a wide-gap oxide of Ti, V, Nb, Ta, Mo or W, the gap in r²SCAN is typically 0 to 15% below the measured edge of absorption, by our tests."], "caution": "Some of these results are doubtful; see the notes after them.", "values": {"electronic_permittivity": 4.32, "refractive_index": 2.08, "principal_refractive_indices": [1.984, 2.075, 2.174], "birefringence": 0.189, "reflectance_below_the_gap": 0.123, "electronic_polarisability_Å3_per_formula_unit": 15.9, "electronic_permittivity_tensor": [[3.94, 0, 0], [0, 4.72, 0], [0, 0, 4.31]], "born_charges_e": [{"site": "Ba", "mean": 2.85, "tensor": [[2.87, 0, 0], [0, 2.8, 0], [0, 0, 2.89]]}, {"site": "Ta", "mean": 7.45, "tensor": [[6.19, 0, 0.62], [0, 8.69, 0], [0.23, 0, 7.45]]}, {"site": "O1", "mean": -3.09, "tensor": [[-2.08, 0, 1.56], [0, -1.57, 0], [1.92, 0, -5.63]]}, {"site": "O2", "mean": -2.97, "tensor": [[-5.1, 0, 0], [0, -1.79, 0], [0, 0, -2.02]]}, {"site": "O3", "mean": -3.13, "tensor": [[-1.34, 0, -0.13], [0, -6.64, 0], [-0.05, 0, -1.42]]}, {"site": "O4", "mean": -2.71, "tensor": [[-2.7, 0, -0.16], [0, -1.77, 0], [-0.46, 0, -3.66]]}]}, "structure": {"cell": {"a": 10.467, "b": 3.922, "c": 6.194}, "sites": [["Ba", "2e", 0.25, 0, 0.1848], ["Ta", "4j", 0.0759, 0.5, 0.7151], ["O", "2b", 0, 0.5, 0], ["O", "2f", 0.25, 0.5, 0.8377], ["O", "4i", 0.0815, 0, 0.7205], ["O", "4j", 0.1083, 0.5, 0.3975]], "relaxed_in": "r²SCAN", "starting_structure": "a calculated one from the Open Quantum Materials Database"}, "ground_state": {"method": "r²SCAN", "program": "dft", "energy_above_hull_meV_per_atom": 24, "magnetic_order": "none"}, "notes_on_the_results": {"notes": ["The field's k-mesh was a little too coarse. So HSE06's response is corrected by two thirds of the change that r²SCAN shows from that mesh to a converged one, since HSE06's electronic permittivity changed by about that share in our tests. Uncorrected, the mean electronic permittivity is 4.26.", "The structure's stability wasn't tested in HSE06. In r²SCAN a vibration at Γ is imaginary, at 45i cm⁻¹.", "The remaining notes are on the crystal's structure and ground state.", "The crystal lies 24 meV per atom above another structure of this formula, one built by analogy with a form of BaNb₂O₆, in space group Pbam."]}, "run_times": {"this_property": ["HSE06 single point (18 atoms, 12 k-points): 13 s on 16 vCPUs (AMD EPYC).", "HSE06 DFPT permittivity and Born charges with their ground state (18 atoms, 12 k-points): 6.8 min on 16 vCPUs (AMD EPYC).", "r²SCAN DFPT permittivity and Born charges with their ground state (18 atoms, 12 k-points): 90 s on 4 vCPUs (AMD EPYC).", "r²SCAN DFPT permittivity and Born charges with their ground state (18 atoms, 40 k-points, further k-points of its own for the field's response): 27 s on 16 vCPUs (AMD EPYC).", "Together these used 2.1 vCPU-hours."]}}